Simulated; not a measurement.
{"material": "AlN with La on 16.7% of the cation sites, stress-free", "series": ["AlN with 8 X on cation sites, in a cell of 48 formula units, stress-free: the element X changes", "AlN with n La on cation sites, in a cell of 48 formula units, stress-free: the number n changes", "Wurtzites with 8 La on cation sites, in a cell of 48 formula units, stress-free: the host changes", "AlN with 8 La on cation sites, in a cell of 48 formula units, stress-free: the dopants' arrangement changes"], "method": "Plane-wave PAW DFT in our DFT code, with static nuclei, in a neutral periodic cell of 48 formula units, Al40La8N48. Structures were searched with the learned potential PET-MAD, which also proposed the steps, and relaxed on r²SCAN+rVV10's forces at the k-point (¼, ¼, ¼). Values in r²SCAN, PBEsol and LDA are each relaxed again in that functional, on its own lattice, and HSE06's are single points on the r²SCAN+rVV10 structures. Energies, gaps and charges are taken on four k-points that include Γ, after a search for lower electronic states, which also tries spin in the main method, and in the others if the gap is narrow. A gap is between the last filled and the first empty level there, a defect's included. The smooth cutoff is centred at 570 eV, or 510 eV in HSE06. The cell's size and c/a are free, and it keeps its hexagonal shape. The cations are in one fixed quasi-random arrangement. Coordinations are Hoppe's effective ones, with their weighted bond lengths. The dopants' and vacancies' sites aren't searched again in the reversed state, so it can differ in energy. Uniform reversal is a climbing elastic band on which the columns of atoms along c are held in step. The atoms are otherwise free. A barrier is its top over the starting state. That top wasn't tested for a second unstable direction, so a lower way may lie beside it. The polarisation is half the charge that a reversal moves along c, by Berry phases. Those phases, and the images' and the reversed state's energies, are at (¼, ¼, ¼). The steepest slope is the field along c at which the band's own path would run downhill throughout. Nothing is relaxed in a field, so it only estimates the intrinsic coercive field. Real films switch by nuclei and moving walls, at lower fields. The free path holds no atoms, and its barrier depends on the cell's size. It was searched with PET-MAD, on which its way between the saddles rests. The other methods have only the saddle that is highest in the main one.", "known_errors": ["The checks against measurements give mean differences, for r²SCAN+rVV10 unless another method is named. Our marks were set beforehand. A value's is in brackets, and changes between compositions or stresses have to be within 50% of their size, with 80% going the right way.", "The polarisation, against the remanent one of AlScN, AlBN, AlYN, AlGdN, GaScN and ZnMgO films: 7% off on 15 values (mark 10%); the changes are 37% off; 6 of 6 go the right way. This met our marks.", "The steepest slope of a uniform reversal's energy against its polarisation, in stress-free cells, against alloy films' coercive fields: 4.0 times as large on 9 values (mark 50%). This missed our marks. In clamped AlScN it's 6 times. Films switch by nuclei and moving walls.", "That slope's relative changes, against those of coercive fields: the changes are 39% off; 12 of 14 go the right way. This met our marks.", "Barriers have no measured values. Other dopants weren't checked, nor the effects of vacancies.", "VASP's r²SCAN+rVV10 differs by 1% on 6 barriers (of 228 meV per formula unit on average).", "In undoped crystals, on 24 barriers (of 409 meV per formula unit on average), the differences from the RPA are 3% for r²SCAN+rVV10, 4% for r²SCAN, 8% for PBEsol, 4% for LDA and 2% for HSE06.", "The free path is searched twice, the second time harder, and the lower sound one is kept. ", "Our DFT code warns that the Berry phases' mesh is coarse, but 2×2×4 k-points changed 7 polarisations by 0.2% at most.", "Another quasi-random arrangement of the dopants changed 12 uniform barriers by 4% on average, and 19 meV per formula unit at most."], "starting_state": {"r²SCAN+rVV10": {"a_A": 3.245, "c_A": 5.192, "c_over_a": 1.6, "mean_u": 0.3824, "least_and_most_buckling_of_a_column_A": [0.11, 0.79], "volume_per_cation_site_A3": 23.68, "by_element": {"Al": {"coordination": 3.9, "bond_A": 1.915, "bader_charge_e": 2.48}, "La": {"coordination": 4.1, "bond_A": 2.339, "bader_charge_e": 1.81}, "N": {"coordination": 3.5, "bond_A": 1.924, "bader_charge_e": -2.37}}}, "gap_eV": {"r²SCAN+rVV10": 2.82, "HSE06": 3.62}}, "uniform_reversal": {"by the layered hexagonal structure": {"motion": "Each buckled layer flattens, and buckles the other way.", "barrier_meV_per_formula_unit": {"r²SCAN+rVV10": 332.1, "r²SCAN": 337.3, "PBEsol": 277.6, "LDA": 284.0, "HSE06": 324.7}, "polarisation_uC_per_cm2": {"r²SCAN+rVV10": 122.3, "r²SCAN": 121.9, "PBEsol": 121.1, "LDA": 123.1}, "steepest_slope_as_a_field_there_and_back_MV_per_cm": {"r²SCAN+rVV10": [40.7, 36.3], "r²SCAN": [41.8, 36.9], "PBEsol": [34.6, 31.4], "LDA": [35.6, 32.4]}, "reversed_state's_energy_meV_per_formula_unit": {"r²SCAN+rVV10": 11.2, "r²SCAN": 11.1, "PBEsol": 10.5, "LDA": 10.9}, "r²SCAN+rVV10": {"anions'_mean_travel_against_the_cations_A": 1.221, "effective_charge_of_an_anion_over_that_travel_e": -2.96, "images": {"charge_switched_uC_per_cm2": [0.0, 5.2, 13.4, 27.3, 51.2, 84.4, 122.2, 159.6, 192.1, 215.6, 230.5, 239.2, 244.6], "energy_meV_per_formula_unit": [0.0, 16.0, 66.0, 139.3, 226.8, 301.3, 332.0, 301.9, 230.0, 147.2, 75.3, 28.1, 11.2], "largest_force_left_eV_per_A": 0.05}}, "top": {"r²SCAN+rVV10": {"a_A": 3.445, "c_A": 4.497, "c_over_a": 1.305, "mean_u": 0.4998, "least_and_most_buckling_of_a_column_A": [-0.04, 0.02], "volume_per_cation_site_A3": 23.11, "by_element": {"Al": {"coordination": 4.0, "bond_A": 1.944, "bader_charge_e": 2.49}, "La": {"coordination": 4.7, "bond_A": 2.349, "bader_charge_e": 1.79}, "N": {"coordination": 3.6, "bond_A": 1.95, "bader_charge_e": -2.38}}}, "gap_eV": {"r²SCAN+rVV10": 2.19, "HSE06": 2.87}}}}, "lowest_free_path_found": {"search": "PET-MAD relaxed 10 paths, towards 1 reversed state. The one that was kept, by its r²SCAN+rVV10 top, began as the route by the layered hexagonal structure, taken by single columns. It has 18 high summits in PET-MAD, of which r²SCAN+rVV10 refined 1.", "barrier_meV_per_formula_unit": {"r²SCAN+rVV10": 44.1, "r²SCAN": 40.4, "PBEsol": 44.5, "LDA": 46.3, "HSE06": 40.1}, "r²SCAN+rVV10": {"barrier_eV_per_cell": 2.12, "barrier_over_the_lowest_uniform_one": 0.13, "columns_at_the_top": {"under a fifth of the way": 5, "on their way": 1, "over four fifths of the way": 18}}, "top": {"r²SCAN+rVV10": {"a_A": 3.252, "c_A": 5.261, "c_over_a": 1.618, "mean_u": 0.5535, "least_and_most_buckling_of_a_column_A": [-0.79, 0.84], "volume_per_cation_site_A3": 24.09, "by_element": {"Al": {"coordination": 3.9, "bond_A": 1.908, "bader_charge_e": 2.48}, "La": {"coordination": 4.3, "bond_A": 2.371, "bader_charge_e": 1.83}, "N": {"coordination": 3.4, "bond_A": 1.914, "bader_charge_e": -2.37}}}, "gap_eV": {"r²SCAN+rVV10": 2.62, "HSE06": 3.38}}}, "changes": {"from": "AlN, stress-free", "the barrier to uniform reversal by the layered hexagonal structure, in meV per formula unit": {"r²SCAN+rVV10": 105.9, "r²SCAN": 102.5, "PBEsol": 83.1, "LDA": 89.9, "HSE06": 101.1, "methods_agree_on_the_sign": "yes"}, "the barrier on the lowest free path found, in meV per formula unit": {"r²SCAN+rVV10": -50.9, "r²SCAN": -51.0, "PBEsol": -48.0, "LDA": -49.7, "HSE06": -51.9, "methods_agree_on_the_sign": "yes"}, "the polarisation that reverses by the layered hexagonal structure, in μC/cm²": {"r²SCAN+rVV10": -12.7, "r²SCAN": -12.8, "PBEsol": -12.7, "LDA": -12.9, "methods_agree_on_the_sign": "yes"}}, "r²SCAN+rVV10_structure_at_the_top_by_the_layered_hexagonal_structure": {"cell_A": [[10.335, 0.0, 0.0], [0.0, 11.934, 0.0], [0.0, 0.0, 8.994]], "fractional_positions": {"Al": "0.9991 0.0012 0.9675; 0.1449 0.2371 0.9702; 0.9914 0.1587 0.2227; 0.1558 0.4023 0.1954; 0.9947 0.0030 0.4757; 0.1506 0.2483 0.4716; 0.9923 0.1608 0.7191; 0.1483 0.3942 0.7436; 0.0044 0.5055 0.9468; 0.1525 0.7689 0.9667; 0.0124 0.6750 0.2217; 0.1574 0.9264 0.2041; 0.9996 0.5052 0.4984; 0.1562 0.7650 0.4766; 0.9989 0.6741 0.7232; 0.1537 0.9255 0.7376; 0.3257 0.0027 0.9686; 0.5074 0.2380 0.9953; 0.3206 0.1754 0.1972; 0.5071 0.3979 0.2065; 0.5012 0.2441 0.4410; 0.3241 0.1653 0.7455; 0.3275 0.4353 0.9730; 0.4975 0.7716 0.9504; 0.4965 0.9341 0.2160; 0.5028 0.7656 0.4941; 0.5065 0.9280 0.7245; 0.8322 0.2545 0.9504; 0.6753 0.1595 0.2457; 0.6767 0.9943 0.4719; 0.8356 0.2491 0.4894; 0.6674 0.1552 0.6929; 0.8396 0.4239 0.7220; 0.6738 0.5048 0.9586; 0.8476 0.7475 0.9606; 0.8518 0.9143 0.2438; 0.6733 0.5039 0.4791; 0.8467 0.7500 0.4846; 0.6774 0.6777 0.7237; 0.8436 0.9139 0.7004", "La": "0.3266 0.0122 0.4732; 0.5222 0.3850 0.7214; 0.3259 0.6570 0.2092; 0.3203 0.4790 0.4676; 0.3243 0.6552 0.7293; 0.6893 0.0036 0.9726; 0.8496 0.4172 0.2211; 0.6660 0.6814 0.2206", "N": "0.9991 0.0052 0.2227; 0.1459 0.2414 0.2052; 0.9965 0.1627 0.4812; 0.1267 0.3989 0.4740; 0.9941 0.0031 0.7199; 0.1544 0.2353 0.7359; 0.9817 0.1608 0.9607; 0.1431 0.3983 0.9674; 0.0437 0.5230 0.2204; 0.1472 0.7722 0.2056; 0.0096 0.6647 0.4883; 0.1379 0.9156 0.4701; 0.0077 0.5025 0.7252; 0.1400 0.7708 0.7372; 0.0005 0.6637 0.9565; 0.1601 0.9316 0.9727; 0.3275 0.0113 0.1990; 0.5048 0.2308 0.2187; 0.3244 0.2134 0.4627; 0.5324 0.4019 0.4442; 0.3182 0.0040 0.7436; 0.4970 0.1971 0.7155; 0.3275 0.1775 0.9786; 0.5086 0.3989 0.9828; 0.3296 0.4420 0.1850; 0.4894 0.7855 0.2159; 0.3286 0.7114 0.4779; 0.5210 0.9188 0.4847; 0.3124 0.4529 0.7502; 0.5213 0.7677 0.7280; 0.3282 0.7091 0.9690; 0.4844 0.9275 0.9562; 0.6731 0.9972 0.2447; 0.8339 0.2276 0.2311; 0.6689 0.1649 0.4699; 0.8348 0.4247 0.4964; 0.6841 0.9977 0.6999; 0.8283 0.2505 0.7070; 0.6733 0.1931 0.9681; 0.8433 0.4174 0.9467; 0.6477 0.4909 0.1992; 0.8658 0.7595 0.2401; 0.6647 0.6665 0.4942; 0.8404 0.9161 0.4712; 0.6901 0.5169 0.7367; 0.8403 0.7547 0.7040; 0.6761 0.6794 0.9488; 0.8705 0.8968 0.9724"}}, "run_times": ["one route's r²SCAN+rVV10 relaxations and elastic bands in our DFT code, with starts and steps from PET-MAD (96 atoms): 1,178 s on 4 vCPUs (AMD EPYC).", "a search for paths with PET-MAD, and its r²SCAN+rVV10 saddles in our DFT code (96 atoms): 2,868 s on 8 vCPUs (AMD EPYC).", "a search for paths with PET-MAD, and its r²SCAN+rVV10 saddles in our DFT code (96 atoms): 4,624 s on 16 vCPUs (Intel Xeon).", "r²SCAN+rVV10 single points in our DFT code, with a search for lower electronic states and Bader charges (96 atoms): 351 s on 8 vCPUs (AMD EPYC).", "the phases, bands and saddle relaxed again in r²SCAN, in our DFT code, with steps from PET-MAD (96 atoms): 804 s on 4 vCPUs (AMD EPYC).", "r²SCAN single points in our DFT code, with a search for lower electronic states (96 atoms): 68 s on 8 vCPUs (AMD EPYC).", "the phases, bands and saddle relaxed again in PBEsol, in our DFT code, with steps from PET-MAD (96 atoms): 839 s on 4 vCPUs (AMD EPYC).", "PBEsol single points in our DFT code, with a search for lower electronic states (96 atoms): 54 s on 8 vCPUs (AMD EPYC).", "the phases, bands and saddle relaxed again in LDA, in our DFT code, with steps from PET-MAD (96 atoms): 661 s on 4 vCPUs (AMD EPYC).", "LDA single points in our DFT code, with a search for lower electronic states (96 atoms): 42 s on 8 vCPUs (AMD EPYC).", "HSE06 single points in our DFT code, with a search for lower electronic states (96 atoms): 33 s on one H200.", "r²SCAN+rVV10 single points in our DFT code, with a search for lower electronic states and Berry phases (96 atoms): 145 s on 8 vCPUs (AMD EPYC).", "r²SCAN single points in our DFT code, with a search for lower electronic states and Berry phases (96 atoms): 114 s on 8 vCPUs (AMD EPYC).", "PBEsol single points in our DFT code, with a search for lower electronic states and Berry phases (96 atoms): 104 s on 8 vCPUs (AMD EPYC).", "LDA single points in our DFT code, with a search for lower electronic states and Berry phases (96 atoms): 65 s on 8 vCPUs (AMD EPYC)."]}